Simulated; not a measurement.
{"formula": "PuFe2Si2", "space_group": "C2/m", "property": "electric field gradients and quadrupole couplings", "method": {"name": "r²SCAN", "program": "dft", "known_error": "In our tests on 74 crystals, none a known magnet or with a U, 83 quadrupole couplings lay typically 10% from the measured ones, but small ones can be far off, and in four salts with nearly degenerate d orbitals Fe's Mössbauer splittings were mostly 1.6 to 3 times too large."}, "notes": ["The gradients are for atoms at rest. Vzz is the tensor's principal value of largest size.", "Spin–orbit coupling is left out, which can move the gradients at and beside Pu. In our tests it moved some heavy elements' by next to nothing, and Bi's in Bi₂Se₃ by over half.", "The gradients are those of the magnetic state, whose order, uneven filling of the orbitals or slight distortion can give a site a gradient or an asymmetry that the structure's symmetry forbids. Where it makes a site's atoms differ, the largest is given.", "The remaining notes are on the crystal's structure and ground state.", "A partly filled 5f shell has several states in r²SCAN, and a calculation can end in one that is up to 0.1 eV per atom above the lowest, with another gap and another ranking of the magnetic orders. In our tests, r²SCAN's volumes for metals with moments on plutonium ran from 6% too small to 10% too large. An order of the 5f electrons can distort a crystal far more here than it really does: in our tests it strained a cubic one by 3.5%.", "The ground state's moments on plutonium are the spins alone, without the orbital moments that spin–orbit coupling brings. The real moments on plutonium, and their order, may be quite different, and in many such metals they vanish.", "DFT can miss strong correlation in the 5f bands of plutonium, so the real states at the Fermi level may be quite different.", "r²SCAN can give a metal moments that are too large, or that the real one lacks, and can choose the wrong order."], "caution": "Some of these results are doubtful; see the notes after them.", "structure": {"cell": {"a": 5.66, "b": 5.587, "c": 5.659, "beta": 118.21}, "sites": [["Pu", "2a", 0, 0, 0], ["Fe", "4h", 0, 0.232, 0.5], ["Si", "4i", 0.388, 0, 0.7552]], "relaxed_in": "r²SCAN", "starting_structure": "a calculated one from the Materials Project"}, "values": {"sites": {"Pu": {"Vzz_1e21_V_per_m2": null}, "Fe": {"Vzz_1e21_V_per_m2": -1.37, "asymmetry": 0.47, "Vzz_axis": "at 55° to its shortest bond (to Si)"}, "Si": {"Vzz_1e21_V_per_m2": 2.27, "asymmetry": 0.24}}}, "ground_state": {"method": "r²SCAN", "program": "dft", "energy_above_hull_meV_per_atom": 0, "magnetic_order": "antiferromagnetic"}, "notes_on_the_results": {"notes": ["In 10²¹ V/m², Vzz comes out as +13.8 (asymmetry 0.38) at Pu. That isn't given as a value, since the f shell may be partly filled, and this calculation can't be relied on for which of its orbitals are filled.", "By Löwdin's projections, Fe's d orbitals hold 6.77 electrons, and dxy + dx²−y² − (dxz + dyz)/2 − dz² is −0.08, with z along the axis of Vzz. These counts move charge from anions to cations, so they compare only between sites with like neighbours, and to about 0.03 electron. A positive imbalance makes Vzz more positive, but uneven p orbitals, which aren't counted, often outweigh it.", "At Si, a coarser mesh of k-points may change the gradient by up to a quarter, or by 0.04 × 10²¹ V/m² where it is small.", "The remaining notes are on the crystal's structure and ground state.", "The crystal's relaxation began in space group I4/mmm with 5 atoms in the primitive cell, and didn't keep that symmetry."]}, "run_times": {"this_property": ["r²SCAN single point with electric field gradients, 2 runs (10 atoms, spin-polarised): 2.6 min (1,188 k-points) and 4.8 min (2,400 k-points) on 16 vCPUs (AMD EPYC).", "r²SCAN single point (10 atoms, 576 k-points, spin-polarised): 83 s on 16 vCPUs (AMD EPYC).", "Together these used 2.4 vCPU-hours."]}}